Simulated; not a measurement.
{"formula": "Sr3CuFe2O9", "space_group": "P-3m1", "property": "Bader charges", "method": {"name": "r²SCAN+U (U = 3 eV on Cu and 2.5 eV on Fe), with Bader's analysis of the density", "program": "our DFT code", "known_error": "In our tests on over 100 crystals, our DFT code's and VASP's mean charges of an element differed by 0.01 e in the median, and by about 0.3 e at most, in perchlorates, where our DFT code's match a calculation with all the electrons."}, "notes": ["A Bader charge is not an oxidation state: in a salt it's usually smaller, and in an alloy it also counts how the atoms share the space.", "Our own script averages the atoms' charges, and gives any maximum of the density on a bond between two like atoms of a non-metal or metalloid to those atoms.", "Electrons between the atoms, as in an electride, count as an atom's unless the density has a maximum there.", "The remaining notes are on the crystal's structure and ground state.", "r²SCAN+U can choose the wrong magnetic order, or give one to a crystal that really has none."], "caution": "The crystal's structure or ground state is in some doubt; see the notes after the results.", "values": {"mean_charges_e": {"Sr": 1.64, "Cu": 1.37, "Fe": 1.95, "O": -1.13}, "mean_basin_volumes_Å3": {"Sr": 15.1, "Cu": 7.6, "Fe": 6.5, "O": 11.7}}, "structure": {"cell": {"a": 5.442, "c": 6.677}, "sites": [["Sr", "1a", 0, 0, 0], ["Sr", "2d", "1/3", "2/3", 0.336], ["Cu", "1b", 0, 0, 0.5], ["Fe", "2d", "1/3", "2/3", 0.8298], ["O", "3e", 0.5, 0, 0], ["O", "6i", 0.1707, 0.8293, 0.6735]], "relaxed_in": "r²SCAN+U (U = 3 eV on Cu and 2.5 eV on Fe)", "starting_structure": "a calculated one from the Alexandria database"}, "ground_state": {"method": "r²SCAN+U", "program": "our DFT code", "energy_above_hull_meV_per_atom": 57, "magnetic_order": "ferrimagnetic"}, "notes_on_the_results": {"notes": ["The remaining notes are on the crystal's structure and ground state.", "Against the structure on which the magnetic orders were first compared, the lowest one's relaxation strains the crystal by up to 1.8% and shifts atoms by up to 0.10 Å.", "The crystal comes out as a metal with its U, which suits insulators: a U favours moments, and an order of charges or orbitals that would open a gap can be missed."]}, "run_times": {"this_property": ["Our DFT code, r²SCAN+U single point with Bader charges (15 atoms, 576 k-points, spin-polarised): 47 s on 16 vCPUs (AMD EPYC)."]}}